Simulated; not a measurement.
{"formula": "Sb2S3", "space_group": "Pnma", "property": "a dopant's or impurity's charge states, levels and formation energy", "of": {"defect": "Er on Sb's site", "site": ["Sb", "4c", 0.3524, 0.25, 0.9652]}, "series": ["Guests on Sb's site in Sb2S3 (Pnma)", "Er on Sb's site in different crystals"], "results": {"r²SCAN+rVV10": {"method": {"name": "r²SCAN+rVV10 supercell at one k-point, searched from several starting structures in PBEsol, corrected for its size, and set against HSE06's band edges, with the energies of the states that are stable or nearly so from a larger supercell of 120 atoms at four k-points, with the 4f electrons of Er held in the core, as many as Er³⁺ has", "program": "VASP 6.6.1 for the supercells and the alignment of the band edges, and our DFT code for the host's permittivities, gap in HSE06 and competing phases, with our own scripts for the search, the relaxations and the size correction", "known_error": "As it's run here, against 16 measured levels of s and p elements on a site (12 in Si or Ge), this method was 0.09 eV off on average, or 7% of the gap (34% at worst), where guessing mid-gap is 31% off. That passed our mark. It gave no value for 2 more. The tests of the method as it's run here weren't blind: the calculation, and our rules for which values count, were refined after results on those cases had been seen, though nothing was fitted to them. Any level at which the 4f shell of Er gains or loses an electron is missing, and so is any charge that needs one. Formation energies were checked only for 8 interstitial 3d metals in Si, and were 0.43 eV (16%) from measured ones on average, and mostly too low.", "formation_energies": "They are VASP's, all raised by 0.06 eV, which is our DFT code's difference from it on single points at a charge of 0, each with its own elements. That is because VASP's PAW files here are lighter."}, "values": {"host_band_gap_in_HSE06_eV": 1.83, "stable_charges": [2, 0, -2], "further_charges_may_be_stable": true, "transition_levels": [{"charges": "+2/0", "above_valence_band_eV": 0.37, "below_conduction_band_eV": 1.45}, {"charges": "0/-2", "above_valence_band_eV": 1.44, "below_conduction_band_eV": 0.38}], "formation_energy_with_fermi_level_at_valence_band_top_eV": {"+2": -0.41, "0": 0.34, "-1": 2.03, "-2": 3.23}, "formation_energy_with_fermi_level_in_mid_gap_eV": 0.34, "growth_for_these_energies": {"favours_the_defect": "most", "chemical_potentials_from_elements_at_0_K_eV": {"Er": -5.13, "Sb": 0.0}, "in_equilibrium_with": ["solid Er₂S₃ from the Materials Project"]}, "capture_of_a_carrier": {"check_of_the_relaxation_energy": {"method": "r²SCAN+rVV10 in VASP, on its own structures, corrected for each cell's size", "in_the_first_supercell_at_one_k_point_eV": 0.49, "in_120_atoms_with_four_k_points_eV": 0.62}, "charge_before": -2, "captures": "hole", "zero_phonon_line_eV": 1.2, "relaxation_energy_eV": 0.49, "mean_phonon_energy_meV": 15, "huang_rhys_factor": 33.2, "classical_barrier_to_nonradiative_capture_eV": 0.26, "emission_peak_if_radiative_eV": 0.71, "emission_width_at_300_K_eV": 0.38}}, "bader_charges": {"method": "Bader's partition of r²SCAN+rVV10's density in our DFT code, on VASP's structures and spins, in units of e. They are usually much smaller than formal charges.", "by_the_cell's_charge": {"+2": {"guest": 1.96, "atom_that_it_replaces": 1.28, "nearest_neighbours": [{"element": "S", "count": 8, "mean_charge": -0.82, "in_the_perfect_crystal": -0.85}]}, "0": {"guest": 1.97, "atom_that_it_replaces": 1.28, "nearest_neighbours": [{"element": "S", "count": 7, "mean_charge": -0.96, "in_the_perfect_crystal": -0.86}]}, "−2": {"guest": 1.94, "atom_that_it_replaces": 1.28, "nearest_neighbours": [{"element": "S", "count": 7, "mean_charge": -0.98, "in_the_perfect_crystal": -0.86}]}}}, "second_code": {"method": "Our DFT code repeated the stable states in r²SCAN+rVV10 as single points on VASP's structures and spins, with its own PAW files and its own energies of the elements. It then searched each for a lower electronic state, with the spin free and the atoms held. The structures, the band edges, any change in a larger supercell and any hydrogen-like estimate are taken from the first calculation, so those aren't checked.", "levels_above_valence_band": {"(+2/0)": {"VASP_eV": 0.37, "dft_eV": 0.37, "difference_as_percent_of_the_gap": -0.2}, "(0/−2)": {"VASP_eV": 1.44, "dft_eV": 1.46, "difference_as_percent_of_the_gap": 0.7}}, "formation_energy_from_the_elements_in_mid_gap": {"VASP_eV": -4.85, "dft_eV": -4.79, "difference_as_percent": 1.3}, "search_by_charge": {"+2": "It found no state more than 0.05 eV lower.", "0": "It found no state more than 0.05 eV lower.", "−2": "It found no state more than 0.05 eV lower."}}}, "HSE06": {"method": {"name": "HSE06 supercell at one k-point, with the atoms relaxed from where r²SCAN+rVV10 left them after a search in PBEsol, and corrected for its size, with r²SCAN+rVV10's changes of energy in a larger supercell of 120 atoms at four k-points, with the 4f electrons of Er held in the core, as many as Er³⁺ has", "program": "Our DFT code, after the semilocal runs in VASP 6.6.1, with our own scripts for the search, the relaxations and the size correction", "known_error": "As it's run here, against 18 measured levels of s and p elements on a site (13 in Si or Ge), this method was 0.08 eV off on average, or 9% of the gap (36% at worst), and mostly too high, where guessing mid-gap is 32% off. That passed our mark. The tests of the method as it's run here weren't blind: the calculation, and our rules for which values count, were refined after results on those cases had been seen, though nothing was fitted to them. Any level at which the 4f shell of Er gains or loses an electron is missing, and so is any charge that needs one."}, "values": {"host_band_gap_eV": 1.84, "stable_charges": [2, 0, -2], "further_charges_may_be_stable": true, "transition_levels": [{"charges": "+2/0", "above_valence_band_eV": 0.43, "below_conduction_band_eV": 1.4}, {"charges": "0/-2", "above_valence_band_eV": 1.48, "below_conduction_band_eV": 0.36}]}}, "DD-RSH-CAM": {"method": {"name": "DD-RSH-CAM supercell at one k-point, with the atoms relaxed from where r²SCAN+rVV10 left them after a search in PBEsol, and corrected for its size, with r²SCAN+rVV10's changes of energy in a larger supercell of 120 atoms at four k-points, with the 4f electrons of Er held in the core, as many as Er³⁺ has", "program": "Our DFT code, after the semilocal runs in VASP 6.6.1, with our own scripts for the search, the relaxations and the size correction", "known_error": "As it's run here, against 16 measured levels of s and p elements on a site (13 in Si or Ge), this method was 0.10 eV off on average, or 10% of the gap (42% at worst), and mostly too high, where guessing mid-gap is 31% off. That passed our mark. It gave no value for 2 more. The tests of the method as it's run here weren't blind: the calculation, and our rules for which values count, were refined after results on those cases had been seen, though nothing was fitted to them. Any level at which the 4f shell of Er gains or loses an electron is missing, and so is any charge that needs one."}, "values": {"host_band_gap_eV": 1.81, "stable_charges": [2, 0, -2], "further_charges_may_be_stable": true, "transition_levels": [{"charges": "+2/0", "above_valence_band_eV": 0.43, "below_conduction_band_eV": 1.39}, {"charges": "0/-2", "above_valence_band_eV": 1.46, "below_conduction_band_eV": 0.35}]}}}, "agreement": "The functionals r²SCAN+rVV10, HSE06 and DD-RSH-CAM agree that this defect can turn positive (a donor level) or negative (an acceptor level), and that it is stable at a charge of +2, 0 and −2. A level counts here however deep it is, and needn't dope the crystal. Further charges may be stable in each. Of the levels that can be compared, (+2/0) differs most: r²SCAN+rVV10, HSE06 and DD-RSH-CAM put it 20%, 23% and 24% of the way up their gaps, and differ by 4% of the gap. These results aren't independent: the hybrids start from r²SCAN+rVV10's structures and spins, or from each other's, and try no other charge, and r²SCAN+rVV10 takes HSE06's band edges.", "formation_energy_from_the_elements_in_mid_gap": {"about": "The guest comes from its element at 0 K, and any atom that it replaces returns to its own, so no compound limits their chemical potentials. The Fermi level is in the middle of HSE06's gap, and each method has its own lowest charge there. The elements have r²SCAN's structures and magnetic orders in each method, but for weak moments and moves worth under 0.05 eV, and any change that r²SCAN found in a larger supercell is added in each. Unless it's noted otherwise, the r²SCAN and rev-vdW-DF2 values are VASP's, shifted by our DFT code's difference from it on single points in r²SCAN. The HSE06 value comes from the same code and supercells as its levels, with no dispersion forces. The rev-vdW-DF2 value comes from single points in VASP on r²SCAN's structures and spins, at each charge within 0.5 eV of the lowest in r²SCAN. HSE06's and rev-vdW-DF2's formation energies haven't been checked against measurements. The 4f electrons of Er are held in the core, in the metal too, which may move all these values alike by some tenths of an eV.", "r²SCAN+rVV10": {"program": "VASP, shifted towards our DFT code", "charge": 0, "energy_eV": -4.79}, "HSE06": {"program": "our DFT code", "charge": 0, "energy_eV": -4.8, "by_charge_with_fermi_level_at_valence_band_top_eV": {"+2": -5.67, "0": -4.8, "−2": -1.85}}, "rev-vdW-DF2": {"program": "VASP, shifted towards our DFT code", "charge": 0, "energy_eV": -4.24}, "agreement": {"on_the_sign": "they agree", "spread_eV": 0.56, "spread_as_percent_of_the_mean_size": 12}}, "explaining_quantities": {"about": "These are for the first supercell, and the charges that came out stable, except those whose energy is only an estimate. Each functional relaxes from the last one's structure, and stops once it's predicted to gain under 8 meV more (16 in r²SCAN, after its first step), so distances may be a few hundredths of an Å off its own minimum, or still the last one's. One k-point can split bonds that should be equal, by as much as 6% for a soft centre in a narrow gap, and so a splitting of that size doesn't show a real distortion. A guest's move off its site may be false too. Orbitals are Kohn–Sham ones at the supercell's one k-point, which misses the band edges, and count from that functional's own valence-band top with no correction for the cell's charge, so they aren't transition levels. The nearest atoms needn't all be bonded.", "host_band_edges_on_r²SCAN+rVV10's_structure_with_the_mean_potentials_aligned": {"r²SCAN+rVV10": {"valence_band_top_eV": 0.0, "conduction_band_bottom_eV": 1.45}, "HSE06": {"valence_band_top_eV": -0.23, "conduction_band_bottom_eV": 1.6}}, "host_static_permittivity_in_r²SCAN_principal_values": [11.1, 76.5, 126.2], "r²SCAN+rVV10": {"moments_and_shares": "within VASP's atomic spheres", "nearest_atoms_of_the_replaced_atom_Å": {"S": [2.47, 2.68, 2.68, 2.84, 2.84]}, "by_charge": {"+2": {"nearest_atoms_Å": {"S": [2.67, 2.7, 2.77, 2.79, 2.82, 2.86, 2.92, 3.26]}, "guest_off_its_site_Å": 0.87, "largest_move_of_a_host_atom_Å": 0.8, "the_cell's_moment_μB": 0, "highest_filled_orbital": {"eV": -0.14, "percent_on_the_guest": 0}, "lowest_empty_orbital": {"eV": 1.66, "percent_on_the_guest": 2}}, "0": {"nearest_atoms_Å": {"S": [2.73, 2.76, 2.77, 2.77, 2.77, 2.95, 2.97]}, "guest_off_its_site_Å": 0.41, "largest_move_of_a_host_atom_Å": 0.24, "the_cell's_moment_μB": 0, "highest_filled_orbital": {"eV": -0.1, "percent_on_the_guest": 1}, "lowest_empty_orbital": {"eV": 1.77, "percent_on_the_guest": 4}}, "-2": {"nearest_atoms_Å": {"S": [2.75, 2.78, 2.78, 2.78, 2.79, 2.8, 2.81]}, "guest_off_its_site_Å": 0.4, "largest_move_of_a_host_atom_Å": 0.52, "the_cell's_moment_μB": 0, "highest_filled_orbital": {"eV": 0.44, "percent_on_the_guest": 4}, "lowest_empty_orbital": {"eV": 1.71, "percent_on_the_guest": 1}}}}, "HSE06": {"moments_and_shares": "Hirshfeld's and Voronoi's, in our DFT code", "nearest_atoms_of_the_replaced_atom_Å": {"S": [2.44, 2.67, 2.67, 2.82, 2.83]}, "by_charge": {"+2": {"nearest_atoms_Å": {"S": [2.68, 2.71, 2.78, 2.79, 2.82, 2.87, 2.92, 3.28]}, "guest_off_its_site_Å": 0.88, "largest_move_of_a_host_atom_Å": 0.76, "the_cell's_moment_μB": 0, "highest_filled_orbital": {"eV": -0.19, "percent_on_the_guest": 0}, "lowest_empty_orbital": {"eV": 2.11, "percent_on_the_guest": 1}}, "0": {"nearest_atoms_Å": {"S": [2.74, 2.76, 2.77, 2.78, 2.78, 2.96, 2.98]}, "guest_off_its_site_Å": 0.43, "largest_move_of_a_host_atom_Å": 0.26, "the_cell's_moment_μB": 0, "highest_filled_orbital": {"eV": -0.14, "percent_on_the_guest": 1}, "lowest_empty_orbital": {"eV": 2.22, "percent_on_the_guest": 1}}, "-2": {"nearest_atoms_Å": {"S": [2.74, 2.76, 2.79, 2.79, 2.8, 2.81, 2.81]}, "guest_off_its_site_Å": 0.43, "largest_move_of_a_host_atom_Å": 0.52, "the_cell's_moment_μB": 0, "highest_filled_orbital": {"eV": 0.44, "percent_on_the_guest": 2}, "lowest_empty_orbital": {"eV": 2.14, "percent_on_the_guest": 0}}}}, "DD-RSH-CAM": {"moments_and_shares": "Hirshfeld's and Voronoi's, in our DFT code", "nearest_atoms_of_the_replaced_atom_Å": {"S": [2.44, 2.67, 2.67, 2.82, 2.83]}, "by_charge": {"+2": {"nearest_atoms_Å": {"S": [2.69, 2.72, 2.78, 2.8, 2.83, 2.87, 2.92, 3.27]}, "guest_off_its_site_Å": 0.88, "largest_move_of_a_host_atom_Å": 0.77, "the_cell's_moment_μB": 0, "highest_filled_orbital": {"eV": -0.2, "percent_on_the_guest": 0}, "lowest_empty_orbital": {"eV": 2.08, "percent_on_the_guest": 1}}, "0": {"nearest_atoms_Å": {"S": [2.75, 2.77, 2.78, 2.79, 2.79, 2.96, 2.98]}, "guest_off_its_site_Å": 0.43, "largest_move_of_a_host_atom_Å": 0.25, "the_cell's_moment_μB": 0, "highest_filled_orbital": {"eV": -0.15, "percent_on_the_guest": 1}, "lowest_empty_orbital": {"eV": 2.2, "percent_on_the_guest": 1}}, "-2": {"nearest_atoms_Å": {"S": [2.75, 2.78, 2.8, 2.8, 2.81, 2.81, 2.82]}, "guest_off_its_site_Å": 0.42, "largest_move_of_a_host_atom_Å": 0.52, "the_cell's_moment_μB": 0, "highest_filled_orbital": {"eV": 0.45, "percent_on_the_guest": 2}, "lowest_empty_orbital": {"eV": 2.12, "percent_on_the_guest": 0}}}}}, "structure": {"host": {"relaxed_in": "r²SCAN+rVV10", "relaxed_by": "our DFT code", "cell": {"a": 11.467, "b": 3.841, "c": 11.223}, "sites": [["Sb", "4c", 0.029, 0.25, 0.1735], ["Sb", "4c", 0.3524, 0.25, 0.9652], ["S", "4c", 0.0497, 0.25, 0.6223], ["S", "4c", 0.2047, 0.25, 0.3092], ["S", "4c", 0.3759, 0.25, 0.561]], "starting_structure": "a calculated one from the Materials Project"}, "defect_in_r²SCAN+rVV10": {"supercell_vectors_Å": [[0.0, 0.0, -11.223], [0.0, -11.467, 0.0], [-11.522, 0.0, 0.0]], "the_16_nearest_atoms_from_the_guest_by_charge_Å": {"+2": [["S", -1.64, 0.46, -2.06], ["S", 1.8, 1.56, 1.26], ["S", 1.73, -2.14, 0.31], ["S", -0.5, 2.16, -1.69], ["S", -1.89, -2.07, 0.28], ["S", -2.03, 1.6, 1.24], ["S", 1.81, -0.25, -2.27], ["S", -0.09, -1.17, 3.04], ["Sb", -0.11, -3.28, 1.66], ["Sb", 3.78, 0.41, -0.74], ["Sb", -3.92, 0.62, -0.46], ["Sb", -0.01, 2.5, 3.44], ["Sb", 1.8, 3.84, 0.32], ["Sb", -2.05, 3.86, 0.16], ["Sb", 1.69, 1.79, -3.72], ["Sb", 1.84, -3.83, -2.26]], "0": [["S", 0.01, 2.45, -1.2], ["S", -1.9, 1.34, 1.5], ["S", -1.9, -0.45, -1.96], ["S", 1.91, 1.34, 1.49], ["S", 1.91, -0.45, -1.97], ["S", 1.77, -2.23, 0.73], ["S", -1.8, -2.25, 0.73], ["S", 0.0, -1.41, 3.57], ["Sb", 3.84, 0.24, -0.29], ["Sb", -3.84, 0.24, -0.29], ["Sb", -0.01, -3.43, 2.05], ["Sb", -1.85, 3.56, 0.4], ["Sb", 1.86, 3.56, 0.38], ["Sb", 1.9, 1.56, -3.45], ["Sb", -1.9, 1.56, -3.46], ["Sb", 0.02, 2.35, 3.8]], "-2": [["S", 1.72, -2.03, 0.69], ["S", -1.74, -2.04, 0.75], ["S", -1.92, -0.34, -1.98], ["S", 1.92, -0.33, -1.99], ["S", 0.01, 2.54, -1.17], ["S", -1.89, 1.41, 1.51], ["S", 1.91, 1.41, 1.5], ["Sb", 0.01, -3.29, 1.91], ["Sb", -3.82, 0.34, -0.29], ["Sb", 3.82, 0.34, -0.29], ["S", 0.03, -1.39, 3.71], ["Sb", -1.82, 3.64, 0.43], ["Sb", 1.84, 3.64, 0.41], ["Sb", 1.89, 1.69, -3.47], ["Sb", -1.91, 1.68, -3.47], ["Sb", 0.03, 2.36, 3.82]]}}}, "notes": {"on all the methods": ["Charges from +2 to −2 were calculated, in a supercell of 60 atoms whose images lie 11.2 Å apart. There, at one mean-value k-point, away from Γ, VASP relaxed 79 defect structures with PBEsol, and then, with r²SCAN+rVV10, the best at each charge that the defect held. A relaxation stops, often at its first step in the second functional, once it is predicted to gain under 4 meV more in the first or 8 meV in the second (16 after its first step), and that gain is counted. One that runs out of steps may have up to 50 meV left. The size correction (after Kumagai and Oba) uses a static permittivity of 11 to 126 by axis. Of the structures in PBEsol, 32 began from random distortions on the reported site, at charges of +2, 0, −1 and −2, and twelve of these came to no usable end. Where PBEsol left other forms near the best there, the lowest few were relaxed in r²SCAN+rVV10 too. Last, two in PBEsol began from the best structure of a nearby charge. That stage found no clearly lower state that is counted. Each of two sites of Sb had its own search through the charges. The numbers here are for the site Sb2, on which the defect costs least in r²SCAN+rVV10, to within 0.1 eV, in mid-gap.", "At a charge of −2 at least one starting structure didn't settle, or moved atoms too far out for this cell, and is left out. The 4f electrons of Er are held in the core, so any band edge, level or trapping that they would bring is left out.", "The levels on the other site are only for information, and are from r²SCAN+rVV10's energies in the first supercell, counted from HSE06's valence-band top. On Sb1 it costs as much in mid-gap, and has (+2/0) at 0.47 eV; (0/−2) unsettled at 1.44 eV. So a lower state on another site may have been missed.", "An electron that might trap itself beside it wasn't sought.", "This Er has its usual valence at a charge of 0, so at −2 the last electrons may be trapped on the host's atoms beside it.", "This Er has no valence electron left to give once the defect's charge is 0, so at +2 the further holes are on the host's atoms.", "Only the nearest neighbours are listed, so longer bonds may be left out.", "An element's sites are numbered in the order in which the structure lists them.", "Every value leaves out spin–orbit coupling, which in r²SCAN+rVV10 narrows the host's gap by 0.06 eV (4%).", "The host was relaxed with its symmetry kept. On a coarser k-mesh that both codes took, VASP's gap with the supercell's PAW files differs from our DFT code's in HSE06 by −0.042 eV (−2.3%), and in DD-RSH-CAM by −0.082 eV (−4.5%). The conduction-band bottom is set by our DFT code's gap, so depths below it from VASP's cells would change by as much against VASP's own.", "DD-RSH-CAM's share of exact exchange comes from the electronic permittivity in r²SCAN, and wasn't made self-consistent. Fitted to the screening in the random-phase approximation on r²SCAN's bands, its inverse range is 1.24 Å⁻¹.", "The search can still miss a lower structure. In 91 settled defects of a random sample, twelve further random starting structures at each charge that they held lowered the least energy at some Fermi level by over 0.1 eV in 11, in r²SCAN's first supercell. The median of those falls was 0.4 eV (17% of the gap), and the largest 1.9 eV. Counting unstable charges too, 27 of 424 states fell by over 0.1 eV. This record's values include no such further random structures.", "To scale any error here, 0.1 eV is 5.5% of this crystal's gap in HSE06. The tests and other runs of ours that the methods' notes cite mostly used earlier builds of the programs."], "on r²SCAN+rVV10": ["Aligned by the mean electrostatic potential, HSE06's valence-band top lies 0.23 eV below r²SCAN+rVV10's, and its conduction-band bottom 0.15 eV above r²SCAN+rVV10's, whose gap is 1.45 eV with the supercell's settings. Unless it is said below, a deep level stays put while those edges move, so its depth changes by that edge's shift.", "With r²SCAN+rVV10, VASP also relaxed the states that are stable or nearly so in a larger supercell, of 120 atoms whose images lie 16.0 Å apart, and corrected them likewise. That changed their energies by +0.10 eV at +2, −0.01 eV at 0, +0.04 eV at −1 and +0.20 eV at −2. In that cell they and the perfect crystal were last relaxed with four k-points in place of one, which by itself changed their energies by up to 0.01 eV. The results include those changes, while the structures and the relaxation that follows a capture are the first cell's. Any other charge takes the change of the nearest one that was repeated. Counting from the valence-band top, the first cell alone gave (+2/0) at 0.43 eV; (0/−2) at 1.34 eV. A still larger cell might move (0/−2) by up to as much again, either way.", "The level (+2/0) takes more than one electron at once, and there the charge +1 lies at most 0.37 eV higher (which is what a free hole adds to the charge of 0), so the size of any negative U isn't known. The level (0/−2) takes more than one electron at once (negative U), and there the charge −1 lies 0.24 eV higher.", "At a charge of 0, it has 7 S at 2.73 to 2.97 Å, where Sb had 5 S at 2.47 to 2.84 Å, and lies 0.4 Å off the site. At a charge of +2, it has 8 S at 2.67 to 3.26 Å, where Sb had 5 S at 2.47 to 2.84 Å, and lies 0.9 Å off the site, and 2 S atoms have moved 0.8 Å towards the defect's site, and two S have formed a bond of 2.08 Å. At a charge of −2, it has 7 S at 2.75 to 2.81 Å, where Sb had 5 S at 2.47 to 2.84 Å, and lies 0.4 Å off the site.", "At a charge of −2 the defect can capture a hole from the valence-band top, which frees 1.20 eV. The atoms then move, by 8.6 amu^½ Å in mass-weighted distance, and give 0.49 eV to phonons, so the emission peaks at 0.71 eV. Of that relaxation, 0.03 eV is the correction for the cell's size, mostly for the ions' polarisation beyond it. The motion and its forces are only those within the cell. By the forces that set off that motion, the phonons' mean energy is 15 meV, and so the Huang–Rhys factor is 33. That makes the band 0.20 eV wide at half its height in the cold, and 0.38 eV at 300 K. The two states' parabolas cross 0.26 eV up, which is the classical barrier to capture without light. Any error in HSE06's gap passes into these energies. This capture is at the level (−1/−2), 1.20 eV above the valence-band top and 0.62 eV below the conduction-band bottom. That isn't among the levels above, since the state at a charge of −1 misses being stable by 0.24 eV where it comes nearest. In that state, with one unpaired electron and 52% of the atoms' spin on one Sb, it has 7 S at 2.71 to 3.10 Å, where Sb had 5 S at 2.47 to 2.84 Å, and lies 0.3 Å off the site. Stiff modes rule the phonons' mean energy, so the Huang–Rhys factor is a lower bound. This isn't the light of a transition within Er's own d or f shells, which wasn't calculated. In our tests of an earlier version of this method in GaN, emission peaks were 0.15 to 0.9 eV too low, or 4 to 26% of its gap.", "With the Fermi level less than 0.20 eV above the valence-band top, or less than 0.21 eV below the conduction-band bottom, its energy is below zero, so it would form until it had pushed the Fermi level back.", "The chemical potentials rest on energies at 0 K in r²SCAN+rVV10, by our DFT code, of the elements, the host and any competing phases, each relaxed within its symmetry and searched for lower magnetic states in small cells. Those phases were picked from lists of known and predicted crystals by earlier calculations and learned potentials' estimates, so one may have been missed. Unmeasured cells that seem to be only the host with a little of the guest weren't counted.", "The formation energy depends only on the difference between the two chemical potentials, and other pairs may give the same.", "In our DFT code's runs too the 4f electrons of Er were held in the core, which can put a potential that is counted from the metal some tenths of an eV off."], "on HSE06": ["Our DFT code then relaxed the perfect cell and four of the defect's structures in HSE06, on the same lattice but without dispersion forces. The perfect cell's atoms moved by up to 0.03 Å, which gained 0.14 eV, and the defect's structures were given the same moves beforehand. The valence-band top and the gap of 1.84 eV are HSE06's by our DFT code for the crystal's own cell, whose atoms were relaxed likewise, but on a k-mesh and with its symmetry kept. That widened the gap by 0.01 eV.", "At each structure's end our DFT code searched for a lower electronic state, with the net spin free. The atoms were held in that search, so it can miss a state that is lower only once they have moved. For the states that count it found none more than 0.03 eV lower.", "With r²SCAN+rVV10, VASP also relaxed the states that are stable or nearly so in a larger supercell, of 120 atoms whose images lie 16.0 Å apart, and corrected them likewise. That changed their energies by +0.10 eV at +2, −0.01 eV at 0, +0.04 eV at −1 and +0.20 eV at −2. In that cell they and the perfect crystal were last relaxed with four k-points in place of one, which by itself changed their energies by up to 0.01 eV. HSE06 wasn't run in that cell, and its energies at those charges are given the same changes. A still larger cell might move a level by up to as much again, either way. Any other charge takes the change of the nearest one that was repeated.", "As the Fermi level rises through the gap, the defect's charge goes from +2 to 0, then −2. (+2/0) lies 0.43 eV above the valence-band top and 1.40 eV below the conduction-band bottom. It takes more than one electron at once, and there the charge +1 lies at most 0.43 eV higher (which is what a free hole adds to the charge of 0), so the size of any negative U isn't known. (0/−2) lies 1.48 eV above the valence-band top and 0.36 eV below the conduction-band bottom. It takes more than one electron at once (negative U), and there the charge −1 lies 0.25 eV higher.", "Counting from the valence-band top, the study from r²SCAN+rVV10's energies, in HSE06's gap of 1.83 eV on r²SCAN's structure, has (+2/0) at 0.37 eV; (0/−2) at 1.44 eV.", "At a charge of 0, it has 7 S at 2.74 to 2.98 Å, where Sb had 5 S at 2.43 to 2.83 Å, and lies 0.4 Å off the site. At a charge of +2, it has 7 S at 2.68 to 2.92 Å, where Sb had 5 S at 2.43 to 2.83 Å, and lies 0.9 Å off the site, and 2 S atoms have moved 0.8 Å towards the defect's site, and two S have formed a bond of 2.08 Å. At a charge of −2, it has 7 S at 2.74 to 2.81 Å, where Sb had 5 S at 2.43 to 2.83 Å, and lies 0.4 Å off the site.", "The defect's own relaxation in HSE06 gained 0.05 eV at +2, 0.03 eV at 0, 0.03 eV at −1 and 0.04 eV at −2.", "The following capture's numbers are only for information, and aren't settled, since one of its two states isn't counted as stable. At a charge of −2 the defect can capture a hole from the valence-band top, which frees 1.22 eV. The atoms then move, by 8.9 amu^½ Å in mass-weighted distance, and give 0.60 eV to phonons, so the emission peaks at 0.62 eV. Of that relaxation, 0.03 eV is the correction for the cell's size, mostly for the ions' polarisation beyond it. The motion and its forces are only those within the cell. By the forces that set off that motion, the phonons' mean energy is 14 meV, and so the Huang–Rhys factor is 41. That makes the band 0.22 eV wide at half its height in the cold, and 0.42 eV at 300 K. The two states' parabolas cross 0.16 eV up, which is the classical barrier to capture without light. Any error in HSE06's gap passes into these energies. This capture is at the level (−1/−2), 1.22 eV above the valence-band top and 0.62 eV below the conduction-band bottom. That isn't among the levels above, since the state at a charge of −1 misses being stable by 0.25 eV where it comes nearest. In that state, with one unpaired electron and 54% of the atoms' spin on one Sb, it has 7 S at 2.70 to 3.13 Å, where Sb had 5 S at 2.43 to 2.83 Å, and lies 0.3 Å off the site."], "on DD-RSH-CAM": ["Our DFT code then relaxed the perfect cell and four of the defect's structures in DD-RSH-CAM, on the same lattice but without dispersion forces. The perfect cell's atoms moved by up to 0.03 Å, which gained 0.10 eV, and the defect's structures were given the same moves beforehand. The valence-band top and the gap of 1.81 eV are DD-RSH-CAM's by our DFT code for the crystal's own cell, whose atoms were relaxed likewise, but on a k-mesh and with its symmetry kept. That widened the gap by 0.01 eV. DD-RSH-CAM's share of exact exchange falls from 100% at short range to 9% at long range, which is the inverse of the crystal's electronic permittivity, and is half way between at 0.4 Å.", "At each structure's end our DFT code searched for a lower electronic state, with the net spin free. The atoms were held in that search, so it can miss a state that is lower only once they have moved. For the states that count it found none more than 0.03 eV lower.", "With r²SCAN+rVV10, VASP also relaxed the states that are stable or nearly so in a larger supercell, of 120 atoms whose images lie 16.0 Å apart, and corrected them likewise. That changed their energies by +0.10 eV at +2, −0.01 eV at 0, +0.04 eV at −1 and +0.20 eV at −2. In that cell they and the perfect crystal were last relaxed with four k-points in place of one, which by itself changed their energies by up to 0.01 eV. DD-RSH-CAM wasn't run in that cell, and its energies at those charges are given the same changes. A still larger cell might move a level by up to as much again, either way. Any other charge takes the change of the nearest one that was repeated.", "As the Fermi level rises through the gap, the defect's charge goes from +2 to 0, then −2. (+2/0) lies 0.43 eV above the valence-band top and 1.39 eV below the conduction-band bottom. It takes more than one electron at once, and there the charge +1 lies at most 0.43 eV higher (which is what a free hole adds to the charge of 0), so the size of any negative U isn't known. (0/−2) lies 1.46 eV above the valence-band top and 0.35 eV below the conduction-band bottom. It takes more than one electron at once (negative U), and there the charge −1 lies 0.27 eV higher.", "Counting from the valence-band top, the study from r²SCAN+rVV10's energies, in HSE06's gap of 1.8 eV, has (+2/0) at 0.37 eV; (0/−2) at 1.44 eV. That puts (+2/0) 1.45 eV and (0/−2) 0.38 eV below HSE06's conduction-band bottom.", "At a charge of 0, it has 7 S at 2.75 to 2.98 Å, where Sb had 5 S at 2.44 to 2.83 Å, and lies 0.4 Å off the site. At a charge of +2, it has 8 S at 2.69 to 3.27 Å, where Sb had 5 S at 2.44 to 2.83 Å, and lies 0.9 Å off the site, and 2 S atoms have moved 0.8 Å towards the defect's site, and two S have formed a bond of 2.07 Å. At a charge of −2, it has 7 S at 2.75 to 2.82 Å, where Sb had 5 S at 2.44 to 2.83 Å, and lies 0.4 Å off the site.", "The defect's own relaxation in DD-RSH-CAM gained 0.04 eV at +2, 0.03 eV at 0, 0.02 eV at −1 and 0.03 eV at −2.", "The following capture's numbers are only for information, and aren't settled, since one of its two states isn't counted as stable. At a charge of −2 the defect can capture a hole from the valence-band top, which frees 1.19 eV. The atoms then move, by 8.7 amu^½ Å in mass-weighted distance, and give 0.54 eV to phonons, so the emission peaks at 0.66 eV. Of that relaxation, 0.03 eV is the correction for the cell's size, mostly for the ions' polarisation beyond it. The motion and its forces are only those within the cell. By the forces that set off that motion, the phonons' mean energy is 14 meV, and so the Huang–Rhys factor is 37. That makes the band 0.21 eV wide at half its height in the cold, and 0.40 eV at 300 K. The two states' parabolas cross 0.20 eV up, which is the classical barrier to capture without light. Any error in DD-RSH-CAM's gap passes into these energies. This capture is at the level (−1/−2), 1.19 eV above the valence-band top and 0.62 eV below the conduction-band bottom. That isn't among the levels above, since the state at a charge of −1 misses being stable by 0.27 eV where it comes nearest. In that state, with one unpaired electron and 51% of the atoms' spin on one Sb, it has 7 S at 2.72 to 3.12 Å, where Sb had 5 S at 2.44 to 2.83 Å, and lies 0.3 Å off the site."]}, "run_times": ["HSE06 single point, with a search for lower states, in our DFT code, 2 runs (60 atoms): 349 to 355 s each on 8 vCPUs (AMD EPYC, Intel Xeon).", "HSE06 relaxation, with a search for lower states, in our DFT code, 5 runs (60 atoms): 220 to 1,121 s each on 8 vCPUs (AMD EPYC, Intel Xeon).", "HSE06 band edges of the host in our DFT code, 2 runs (20 atoms): 36 to 42 s each on 16 vCPUs (AMD EPYC).", "HSE06 relaxation of the host's own cell in our DFT code (20 atoms): 162 s on 8 vCPUs (Intel Xeon).", "DD-RSH-CAM single point, with a search for lower states, in our DFT code, 2 runs (60 atoms): 402 to 1,203 s each on 8 vCPUs (AMD EPYC, Intel Xeon).", "DD-RSH-CAM relaxation, with a search for lower states, in our DFT code, 5 runs (60 atoms): 677 to 1,820 s each on 8 vCPUs (Intel Xeon).", "DD-RSH-CAM band edges of the host in our DFT code, 2 runs (20 atoms): 149 s each on 16 vCPUs (Intel Xeon).", "DD-RSH-CAM relaxation of the host's own cell in our DFT code (20 atoms): 129 s on 8 vCPUs (AMD EPYC).", "HSE06 single point of a reference in our DFT code, 2 runs (2 atoms): 21 to 24 s each on 8 vCPUs (AMD EPYC).", "r²SCAN+rVV10 single point, with a search for lower states, in our DFT code, 4 runs (60 atoms): 53 to 97 s each on 8 vCPUs (AMD EPYC, Intel Xeon).", "r²SCAN+rVV10 single point of a reference in our DFT code, 2 runs (2 atoms): 4 to 5 s each on 8 vCPUs (AMD EPYC)."]}